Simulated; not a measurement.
{"formula": "NiAuSn", "space_group": "Pnma", "property": "optical response and colour of a metal", "method": {"name": "r²SCAN", "program": "dft", "known_error": "In our tests on 21 metals, its reflectance near 633 nm missed the measured one by 4 percentage points in the median, but by 19 to 28 in copper, TiN and AuAl₂, and in an earlier test by 38 in VN."}, "notes": ["The spectrum is that of independent particles, without local fields or spin–orbit coupling. The free electrons' damping isn't calculated, but taken as 0.1 eV. The transitions between bands are smeared by 0.1 eV, and their lifetimes, which would smooth peaks and dips, are left out.", "A reflectance is a flat surface's at normal incidence, and the colour is that of its mirror reflection in daylight. They and ε are means over polarisations. The film is free-standing and has that mean ε, and the sunlight is AM1.5G. The sphere is far smaller than the wavelength, and a value for a range is a mean over photon energy.", "r²SCAN puts the filled d bands of Au too high, so any transitions from them begin too low, in a true metal by some tenths of an eV.", "The lowest plasmon is taken as the first energy at which ε₁ rises through zero with an ε₂ under 2, or under 5 if that zero is sharp. The strongest peak of energy loss can lie far higher. Over 8 eV ε₁ often grazes zero, so the plasmon can be many eV wide, and another zero could have counted. Its energy hasn't been tested against measurement."], "structure": {"cell": {"a": 8.438, "b": 4.083, "c": 6.123}, "sites": [["Ni", "4c", 0.1062, 0.25, 0.0049], ["Au", "4c", 0.3866, 0.25, 0.7981], ["Sn", "4c", 0.3556, 0.25, 0.2503]], "relaxed_in": "r²SCAN", "starting_structure": "a calculated one from the Alexandria database"}, "values": {"unscreened_plasma_energy_of_free_electrons_eV": 4.92, "least_unscreened_plasma_energy_over_polarisations_eV": 4.13, "polarisation_of_plasmon_and_onset": "along b", "lowest_plasmon_eV": 13.27, "interband_onset_eV": null, "reflectance_percent": {"450 nm": 54, "550 nm": 51, "633 nm": 56, "650 nm": 57}, "permittivity_at_633_nm": {"ε1": -3.5, "ε2": 18}, "interband_ε2": {"0.5 eV": 70, "0.75 eV": 42, "1 eV": 33, "1.25 eV": 23, "1.5 eV": 22, "2 eV": 17, "3 eV": 14, "5 eV": 6.5}, "plasmonic_quality_−ε1/ε2_at_633_nm": 0.19, "colour_CIELAB": {"L*": 78, "a*": 4, "b*": -1, "C*": 4}, "sunlight_absorbed_by_an_opaque_piece_percent": 38, "daylight_through_a_10_nm_film_percent": 26, "width_of_hyperbolic_range_eV": 0.0, "absorption_of_a_small_sphere_in_water_um2_per_um3": {"400 to 700 nm": 16, "700 to 1350 nm": 5.3}, "mean_interband_ε2_from_800_to_2500_nm": 35}, "ground_state": {"method": "r²SCAN", "program": "dft", "energy_above_hull_meV_per_atom": 6, "magnetic_order": "none"}, "notes_on_the_results": {"notes": ["The free electrons' plasma energy is 4.92 eV (4.1 along a, 5.7 along b and 4.8 along c). The plasmon is given for light polarised along b, where the crystal conducts best. With the transitions between bands, the lowest plasmon lies at 13.27 eV, where that polarisation's ε₁ rises through zero and ε₂, with the free electrons' part, is 1.5.", "For light polarised along b, the ε₂ of the transitions between bands is already over 1 at 0.3 eV, the lowest energy that is looked at, so no onset is given. A clear window, in which it stays under 1 just above the plasmon, is looked for only where the plasmon lies under 5 eV.", "At 633 nm, depending on the polarisation, it reflects 57% along a, 58% along b and 54% along c, a contrast of 4 points.", "The absorption of a small sphere of it in water has no strong, clear peak between 0.5 and 5 eV, but rises to 81 μm² per μm³ by 5 eV. The sphere's plasmon needs ε₁ near −3.5 and a small ε₂.", "From 1.21 eV to 1.79 eV, ε₁ is negative for one polarisation and positive for another, and that is the widest of several such stretches. But to count as hyperbolic it has to be larger in size than ε₂ in both, and no such range is 0.05 eV wide. Within that stretch it comes nearest at 1.44 eV, where ε is 7.4 + 25i along a, −12 + 22i along b and −14 + 21i along c."]}, "run_times": {"this_property": ["r²SCAN single point with independent-particle optics (12 atoms, 320 k-points, 160-point k-mesh for the optics, 187 bands, k·p interpolation between the k-points): 2.9 min on 4 vCPUs (AMD EPYC)."]}}